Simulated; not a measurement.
{"material": "amorphous Ge₃₅Sb₁₄Se₂₉Te₂₂", "family": "selector and phase-change alloys", "design": {"base": "Ge", "second": "Te", "second_percent": 22, "third": "Se", "third_percent": 29, "fourth": "Sb", "fourth_percent": 14}, "nominal_atomic_percent": {"Ge": 35.0, "Sb": 14.0, "Se": 29.0, "Te": 22.0}, "method": "One cell of this glass, which learned potentials quenched from the melt and DFT then relaxed. One cell's values scatter about the glass's. The melts were cooled under a load, which was chosen to bring six trial glasses near their measured densities. So fast a quench leaves more disorder than a real glass has, and the composition may really crystallise or unmix. VASP then calculated the cells in r²SCAN+rVV10 at one k-point, without spin. A learned potential proposes how the ions follow a strain or a field, and directions in which it slides are pinned. That can leave one cell's modulus a fifth too high. The moduli are Voigt's averages, an upper bound. Neighbours are counted within 0.4 Å of the sum of their covalent radii but not across four-membered rings, and their means are over the atoms. The mean bond length averages each kind of bond's median. The formation energy is from the elements' crystals and molecules, with no correction. The electrons' responses are plain r²SCAN's. The spectrum is of independent electrons on a finer mesh, with the empty bands raised by HSE06's shift. Tauc's line is fitted where α is 100,000 to 400,000 per cm. The index is at 1550 nm, from that spectrum alone. The index leaves out the defects' absorption, below the Tauc gap or under 0.25 eV in r²SCAN. A nearly gapless cell's index can be a fifth from the others'.", "check_against_measurements": {"summary": "Against measurements on chalcogenide films and glasses, this method's mean error, and its root-mean-square error in a change, were: density 3% low and 4% (32 cases, and 1 with no value); Young's modulus 14% low and 20% (32 cases); index 7% high and 11% (18 cases); dielectric constant κ 4% high and 24% (8 cases, and 2 with no value); Tauc gap 22% low and 29% (27 cases). Over amorphous materials of all sorts, they were 1% high and 2% for 50 bond lengths, and 1% high and 13% for 53 coordination numbers. Between like materials the Tauc gap did no better than predicting no change. There were too few cases to judge dielectric constant κ. No formation energy or thermal conductivity was compared.", "properties": {"density": {"bar": "met", "least_change_taken_as_resolved": "10%"}, "Young's modulus": {"bar": "missed, with an error in a change of 20%, against a bar of 13% and 44% for predicting no change", "least_change_taken_as_resolved": "22%"}, "refractive index": {"bar": "missed, with an error in a change of 11%, against a bar of 3.5% and 22% for predicting no change", "least_change_taken_as_resolved": "13%"}, "mean bond length": {"bar": "missed, with an error in a change of 2.7% among films, against a bar of 2% and 22% for predicting no change", "least_change_taken_as_resolved": "4%"}, "mean coordination number": {"bar": "missed, with an error in a change of 13% (15% among films), against a bar of 10% and 69% for predicting no change", "least_change_taken_as_resolved": "17%"}}, "failed": {"Tauc gap, between like materials": "an error in a change of 29%, against a bar of 9% and 24% for predicting no change"}}, "atoms_in_the_cell": {"Ge": 35, "Sb": 14, "Se": 29, "Te": 22}, "density_g_per_cm3": 5.251, "youngs_modulus_gpa": 28.034, "mean_coordination": 2.84, "mean_bond_length_angstrom": 2.624, "formation_energy_ev_per_atom": -0.06, "static_dielectric_constant": 27.803, "refractive_index": 4.174, "tauc_gap_ev": 0.696, "bulk_modulus_gpa": 20.468, "shear_modulus_gpa": 11.022, "electronic_dielectric_constant": 14.35, "hse06_gap_between_levels_at_gamma_ev": 1.012, "failures": [], "structure_from_the_learned_potential": {"cubic_cell_side_angstrom": 14.233, "positions_angstrom": {"Ge": [[8.204, 4.505, 13.596], [9.437, 11.847, 9.664], [12.648, 11.06, 2.8], [9.655, 13.525, 3.396], [1.58, 2.103, 5.944], [0.002, 9.243, 2.197], [3.965, 3.339, 3.008], [7.355, 13.97, 2.508], [6.593, 9.951, 8.12], [0.849, 5.89, 4.893], [0.619, 6.469, 14.198], [8.256, 3.05, 8.773], [13.805, 10.487, 9.696], [11.465, 10.727, 12.964], [5.851, 8.843, 11.319], [5.651, 4.351, 11.033], [7.637, 5.593, 3.727], [7.846, 3.142, 6.015], [5.271, 1.833, 11.191], [1.316, 13.78, 9.108], [11.736, 8.458, 6.712], [1.96, 4.886, 2.869], [6.863, 6.493, 14.192], [0.883, 7.141, 8.971], [2.851, 9.999, 8.504], [7.047, 12.757, 6.438], [4.956, 7.007, 8.068], [12.276, 14.041, 0.868], [0.72, 10.501, 0.037], [6.362, 2.199, 2.361], [4.976, 0.004, 8.225], [13.764, 4.712, 6.658], [14.071, 8.069, 11.131], [9.641, 6.993, 4.039], [6.544, 10.314, 0.79]], "Sb": [[13.813, 12.349, 5.856], [11.782, 2.852, 13.524], [3.478, 8.464, 3.927], [11.521, 8.173, 12.03], [13.708, 1.723, 4.128], [3.815, 3.62, 5.72], [11.806, 5.72, 3.055], [13.315, 7.729, 4.374], [1.15, 1.422, 0.446], [4.642, 0.954, 13.645], [11.307, 0.225, 10.724], [6.894, 9.615, 3.401], [12.317, 3.949, 10.868], [2.984, 11.821, 0.813]], "Se": [[10.899, 1.143, 2.469], [6.572, 5.36, 5.803], [5.966, 6.387, 2.196], [8.205, 10.533, 6.538], [2.493, 7.03, 1.868], [11.606, 11.09, 4.957], [4.412, 9.827, 14.049], [8.351, 3.316, 3.335], [4.545, 10.237, 6.833], [0.61, 3.092, 7.965], [4.697, 4.719, 8.921], [2.695, 6.955, 5.926], [9.59, 7.292, 6.362], [10.293, 4.892, 0.231], [9.538, 11.823, 12.119], [0.687, 9.381, 7.589], [9.372, 9.009, 2.817], [2.7, 13.477, 13.007], [3.537, 1.532, 9.623], [7.123, 2.475, 0.0], [14.015, 13.037, 2.56], [2.517, 11.75, 10.014], [9.975, 1.157, 12.749], [13.247, 12.582, 8.486], [7.125, 7.848, 9.189], [3.522, 8.201, 9.892], [12.607, 0.368, 6.032], [1.501, 8.678, 12.821], [1.843, 10.391, 3.721]], "Te": [[13.808, 1.544, 11.256], [7.347, 0.806, 9.906], [10.67, 11.686, 1.173], [2.899, 3.176, 13.405], [10.789, 2.232, 8.733], [14.158, 3.931, 1.483], [5.664, 1.525, 5.883], [8.057, 8.757, 13.439], [13.655, 12.084, 12.503], [12.463, 7.634, 0.604], [8.269, 4.823, 10.974], [5.875, 12.346, 3.956], [2.719, 0.992, 2.78], [9.18, 0.013, 5.891], [2.422, 13.888, 6.583], [6.602, 11.445, 10.193], [4.74, 6.234, 12.682], [11.058, 9.566, 9.365], [7.024, 12.838, 0.154], [11.804, 3.669, 5.262], [12.515, 6.294, 8.326], [0.472, 5.38, 11.681]]}}, "structure_relaxed_by_dft": {"cubic_cell_side_angstrom": 14.35, "positions_angstrom": {"Ge": [[8.196, 4.544, 13.71], [9.505, 11.895, 9.613], [12.939, 11.104, 2.75], [9.895, 13.409, 3.803], [1.538, 2.194, 5.98], [0.362, 9.229, 2.485], [4.057, 3.349, 3.111], [7.63, 13.964, 2.629], [6.685, 9.911, 8.121], [0.864, 5.79, 4.962], [0.44, 6.784, 0.077], [8.263, 3.043, 8.912], [14.125, 10.673, 9.82], [11.663, 11.005, 12.816], [5.968, 8.858, 11.342], [5.546, 4.382, 11.138], [7.756, 5.629, 3.633], [7.924, 3.256, 6.024], [5.198, 1.849, 11.35], [1.214, 13.896, 9.147], [11.824, 8.553, 6.543], [2.033, 4.878, 2.929], [6.807, 6.504, 14.271], [0.899, 7.25, 9.045], [2.912, 9.995, 8.524], [7.114, 12.757, 6.571], [4.954, 6.986, 8.137], [12.452, 14.085, 0.98], [0.418, 10.643, 0.05], [6.448, 2.166, 2.367], [5.116, 0.036, 8.37], [13.823, 4.707, 6.698], [14.122, 8.081, 11.221], [9.702, 7.141, 3.846], [6.447, 10.382, 0.765]], "Sb": [[13.93, 12.554, 5.87], [11.892, 3.06, 13.539], [3.633, 8.289, 4.157], [11.501, 8.406, 11.981], [13.686, 1.798, 4.194], [3.875, 3.598, 5.843], [11.904, 6.005, 2.778], [13.515, 7.704, 4.399], [1.186, 1.474, 0.576], [4.67, 0.85, 13.813], [11.505, 0.253, 10.912], [6.762, 9.668, 3.395], [12.328, 4.129, 10.897], [2.844, 11.874, 0.776]], "Se": [[11.047, 0.882, 2.695], [6.626, 5.454, 5.696], [5.992, 6.331, 2.165], [8.308, 10.539, 6.557], [2.592, 7.058, 2.007], [11.501, 11.56, 4.704], [4.351, 9.987, 14.05], [8.469, 3.325, 3.34], [4.611, 10.2, 6.848], [0.649, 3.198, 8.063], [4.654, 4.699, 8.987], [2.689, 6.798, 6.125], [9.824, 7.134, 6.195], [10.317, 5.091, 0.091], [9.684, 12.074, 12.069], [0.764, 9.413, 7.626], [9.285, 9.257, 2.809], [2.675, 13.601, 13.141], [3.516, 1.465, 9.723], [7.201, 2.473, 14.329], [14.285, 13.141, 2.621], [2.396, 11.775, 10.008], [10.202, 1.157, 12.973], [13.311, 12.636, 8.504], [7.183, 7.809, 9.196], [3.573, 8.227, 9.965], [12.797, 0.453, 6.229], [1.348, 8.798, 12.965], [2.093, 10.338, 4.02]], "Te": [[13.909, 1.772, 11.315], [7.33, 0.797, 10.068], [11.003, 11.668, 0.979], [3.047, 3.182, 13.733], [10.812, 2.294, 8.914], [14.339, 3.97, 1.528], [5.774, 1.511, 5.999], [8.017, 8.785, 13.617], [13.795, 12.438, 12.341], [12.351, 7.981, 0.637], [8.18, 4.862, 11.084], [5.985, 12.403, 4.044], [2.834, 0.984, 2.835], [9.224, 14.335, 6.17], [2.301, 14.039, 6.62], [6.666, 11.424, 10.205], [4.663, 6.292, 12.793], [11.123, 9.706, 9.401], [7.329, 12.805, 0.26], [11.857, 3.746, 5.274], [12.68, 6.514, 8.233], [0.368, 5.48, 11.994]]}}, "run_times": ["melt and quench on a learned NEP in LAMMPS, and an anneal on PET-MAD-S 1.6, 6 runs (100 atoms): 872 to 1,223 s each on 4 vCPUs (AMD EPYC).", "r²SCAN+rVV10 relaxation in VASP, 6 runs (100 atoms): 451 to 1,133 s each on 16 vCPUs (AMD EPYC, Intel Xeon).", "r²SCAN response to a field in VASP, 3 runs (100 atoms): 1,713 to 2,525 s each on 16 vCPUs (AMD EPYC).", "r²SCAN+rVV10 force constants in VASP, 3 runs (100 atoms): 399 to 647 s each on 16 vCPUs (AMD EPYC, Intel Xeon).", "r²SCAN+rVV10 elastic constants in VASP, 6 runs (100 atoms): 739 to 1,333 s each on 16 vCPUs (AMD EPYC, Intel Xeon).", "HSE06 levels in VASP, 4 runs (100 atoms): 139 to 258 s each on 16 vCPUs (AMD EPYC, Intel Xeon).", "r²SCAN optical spectrum in VASP, 4 runs (100 atoms): 590 to 1,070 s each on 16 vCPUs (AMD EPYC).", "r²SCAN response to a field in VASP, with no result: 3,435 s on 16 vCPUs (Intel Xeon)."]}